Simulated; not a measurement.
{"formula": "Zr2ZnSb3", "space_group": "P-4m2", "property": "electric field gradients and quadrupole couplings", "method": {"name": "r²SCAN", "program": "dft", "known_error": "In our tests on 74 crystals, 83 quadrupole couplings of various elements lay typically 10% from the measured ones, and within 25% four times in five, though small ones can be far off."}, "notes": ["The gradients are for atoms at rest. Vzz is the tensor's principal value of largest size. A coupling is the size of eQVzz/h, for the isotope's tabulated quadrupole moment Q (Stone, IAEA, INDC(NDS)-0833, 2021). A site's number counts its element's sites in the structure's order.", "Spin–orbit coupling is left out, which can move the gradients at and beside Sb. In our tests it moved some heavy elements' by next to nothing, and Bi's in Bi₂Se₃ by over half."], "caution": "Some of these results are doubtful; see the notes after them.", "values": {"sites": {"Zr": {"Vzz_1e21_V_per_m2": 2.06, "asymmetry": 0.0, "isotope": "91Zr", "quadrupole_coupling_size_MHz": 8.76, "highest_NQR_line_MHz": 2.63}, "Zn": {"Vzz_1e21_V_per_m2": -0.55, "asymmetry": 0.0, "isotope": "67Zn", "quadrupole_coupling_size_MHz": 1.64, "highest_NQR_line_MHz": 0.491}, "Sb1": {"Vzz_1e21_V_per_m2": -16.4, "asymmetry": 0.0, "Vzz_axis": "along c", "isotope": "121Sb", "quadrupole_coupling_size_MHz": 215, "highest_NQR_line_MHz": 64.4}, "Sb2": {"Vzz_1e21_V_per_m2": 10.9, "asymmetry": 0.49, "Vzz_axis": "along c (towards a neighbouring Zr)", "isotope": "121Sb", "quadrupole_coupling_size_MHz": 143, "highest_NQR_line_MHz": 41.0}}}, "structure": {"cell": {"a": 3.957, "c": 8.654}, "sites": [["Zr", "2g", 0, 0.5, 0.2661], ["Zn", "1a", 0, 0, 0], ["Sb", "1b", 0.5, 0.5, 0], ["Sb", "2g", 0, 0.5, 0.6254]], "relaxed_in": "r²SCAN", "starting_structure": "a calculated one, made by putting other elements into a structure from the Materials Project or the Crystallography Open Database and relaxing it with the learned potential PET-OMat"}, "ground_state": {"method": "r²SCAN", "program": "dft", "energy_above_hull_meV_per_atom": 5, "magnetic_order": "none"}, "notes_on_the_results": {"notes": ["By Löwdin's projections, Sb1's p orbital along the axis of Vzz holds 1.30 electrons, and the two across it 1.29 each on average; Sb2's p orbital along the axis of Vzz holds 1.17 electrons, and the two across it 1.22 each on average. These counts move charge from anions to cations, so they compare only between sites with like neighbours, and to about 0.03 electron. In our tests an imbalance of under 0.2 electron followed the gradient poorly.", "At Zr and Zn, a coarser mesh of k-points may change the gradient by up to a quarter, or by 0.04 × 10²¹ V/m² where it is small."]}, "run_times": {"this_property": ["r²SCAN single point with electric field gradients (6 atoms, 2,904 k-points): 19 s on 16 vCPUs (AMD EPYC).", "r²SCAN single point with electric field gradients (6 atoms, 1,280 k-points): 29 s on 4 vCPUs (AMD EPYC).", "r²SCAN single point (6 atoms, 648 k-points): 28 s on 4 vCPUs (AMD EPYC).", "Together these used 8.9 vCPU-minutes."]}}